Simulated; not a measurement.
{"formula": "GaSeBr", "space_group": "Pmn2_1", "property": "one free layer's structure and bands, and the energy to peel it off the crystal", "method": {"name": "r²SCAN+rVV10, with HSE06 for the gap that is marked so", "program": "dft", "known_error": "In our tests its exfoliation energies lay within the wide scatter of measurements for three crystals and 35% under the one measurement for a fourth, the gaps of 11 monolayers were on average a fifth narrower than tunnelling spectra give on a substrate (which itself narrows them), and the ionisation energies of three dichalcogenides were within 0.15 eV of the usual values on a substrate, so that with the narrow gaps their affinities came out 0.4 to 0.6 eV too large, while wide-gap BN's ionisation energy was 1.5 eV too small. Those tests were all without HSE06."}, "notes": ["The layer's values leave out spin–orbit coupling.", "The shortest contact between the crystal's layers is Se–Br.", "The layer was relaxed with about 14 Å of vacuum between its images, keeping its symmetry, and wasn't tested for distortions or unstable vibrations. Its cell is converged to about 0.3% by its stress, with any steps made between relaxations in fixed cells.", "The space group and the ground state are the bulk crystal's, as are the sizes of the errors in the later notes, though their warnings about the method hold for the layer too.", "The remaining notes are on the crystal's structure and ground state.", "The gap in r²SCAN+rVV10 is typically 20 to 30% too narrow, by our tests."], "caution": "Some of these results are doubtful; see the notes after them.", "structure": {"free_layer": {"layer_group_in_its_standard_setting": "pm2_1n", "cell": {"a": 3.834, "b": 5.496, "gamma": 90.0}, "columns": ["element", "x", "y", "height_Å"], "atoms": [["Ga", 0.0, 0.1106, -0.948], ["Ga", 0.5, 0.6106, 0.948], ["Se", 0.5, 0.3852, -1.134], ["Se", 0.0, 0.8852, 1.134], ["Br", 0.0, 0.8813, -2.861], ["Br", 0.5, 0.3813, 2.861]], "relaxed_in": "r²SCAN+rVV10"}, "bulk_crystal": {"cell": {"a": 3.826, "b": 7.791, "c": 5.504}, "sites": [["Ga", "2a", 0, 0.1212, 0], ["Se", "2a", 0, 0.8537, 0.2255], ["Br", "2a", 0, 0.3641, 0.2357]], "relaxed_in": "r²SCAN+rVV10", "starting_structure": "a calculated one from the Alexandria database"}}, "values": {"exfoliation_energy_meV_per_Å2": 14.7, "exfoliation_energy_meV_per_atom": 52, "layer_band_gap_eV": 2.88, "layer_gap_is_direct": true, "layer_valence_top_at": "Γ", "layer_conduction_bottom_at": "Γ", "layer_band_gap_hse06_eV": 3.52, "layer_ionisation_energy_eV": 7.04, "layer_electron_affinity_eV": 4.16, "layer_magnetic_order": "none", "layer_thickness_between_outermost_nuclei_Å": 5.72, "layer_strain_when_freed_percent": {"least": -0.1, "greatest": 0.2}, "layer_spacing_in_the_crystal_Å": 7.79, "shortest_contact_between_layers_Å": 3.81}, "ground_state": {"method": "r²SCAN+rVV10", "program": "dft", "energy_above_hull_meV_per_atom": 0, "magnetic_order": "none"}, "notes_on_the_results": {"notes": ["Where the edges lie is less sure than the gap, since other valleys may come close.", "In HSE06, by the DFT code, at the same positions and without spin–orbit coupling, the layer's gap is 3.52 eV, direct or nearly so. The crystal's gap in HSE06 is 3.26 eV."]}, "run_times": {"this_property": ["r²SCAN+rVV10 single point, 5 runs (6 atoms): from 7 s (96 k-points) to 11 s (24 k-points, cell with vacuum) on 4 vCPUs, summing to 41 s.", "r²SCAN+rVV10 relaxation in a fixed cell, 4 runs (6 atoms, 24 k-points, cell with vacuum): from 16 s (3 steps) to 19 s (4 steps) on 4 vCPUs (Intel Xeon), summing to 72 s.", "r²SCAN+rVV10 single point with band energies, 2 runs (6 atoms, 30 k-points, cell with vacuum): 8 s (bands at 8 k-points) and 21 s (bands at 50 k-points) on 4 vCPUs (Intel Xeon).", "HSE06 single point with band energies, 2 runs (6 atoms, bands at 1 k-point): 10 s (72 k-points) and 13 s (30 k-points) on 16 vCPUs (Intel Xeon).", "Together these used 16 vCPU-minutes."]}}